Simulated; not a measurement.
{"formula": "Y12MgFe6", "space_group": "Im-3", "property": "magnetic moments under pressure", "method": {"name": "r²SCAN, from cells of slightly less and more volume with the shape and atoms relaxed, at 0 K", "program": "dft", "known_error": "In our tests of r²SCAN on three strongly magnetic metals, the net moment's fall with pressure was within 12% of the measured one in two of them, but three times too small in YFe₂, and in 29 crystals whose d ln m/d ln V was 1 or more, another meta-GGA found no magnetic order in half, and typically differed by a factor of two in the rest."}, "notes": ["The remaining notes are on the crystal's structure and ground state.", "r²SCAN puts the magnetic metals Cr, Fe and Co too low in energy beside many of their compounds, so one that has been made can seem unstable, most of all where that element is among its competing phases.", "r²SCAN can give a metal moments that are too large, or that the real one lacks, and can choose the wrong order."], "structure": {"cell": {"a": 9.891}, "sites": [["Y", "24g", 0, 0.1936, 0.2983], ["Mg", "2a", 0, 0, 0], ["Fe", "12e", 0.1107, 0, 0.5]], "relaxed_in": "r²SCAN", "starting_structure": "a calculated one from the Alexandria database"}, "values": {"log_moment_slope_with_log_volume": 1.0, "hydrostatic_bulk_modulus_GPa": 48.7}, "ground_state": {"method": "r²SCAN", "program": "dft", "energy_above_hull_meV_per_atom": 94, "magnetic_order": "ferromagnetic"}, "notes_on_the_results": {"notes": ["With 2% less and more volume (steps of 0.02 in ln V), and the shape and atoms relaxed, in the same magnetic order, the pressure changes by +1.01 and −0.93 GPa, which is a bulk modulus of 48.7 GPa.", "The integral of the spin density's size, which is 1.12 μB per atom, changes by −1.98% when squeezed and by +2.02% when stretched, so d ln m/d ln V is 1.00. The net moment changes by −0.005 and −0.020 μB per formula unit."]}, "run_times": {"this_property": ["r²SCAN relaxation in a fixed cell, 3 runs (19 atoms, 6×6×6 k-mesh, spin-polarised): from 34 s (4 steps) to 47 s (3 steps) on 16 vCPUs (AMD EPYC), summing to 2.0 min."]}}